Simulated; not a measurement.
{"formula": "BaFe2AmO5", "space_group": "P4/mmm", "property": "lattice thermal conductivity", "of": {"temperature_K": 300}, "method": {"name": "harmonic phonons by finite displacements in r²SCAN+U", "program": "Our DFT code for the forces and phonopy 4.13 for the interpolation, with our own scripts for the force constants and sums", "known_error": "In our tests of r²SCAN, 11 of 136 crystals with a measured structure had an imaginary mode, and in 7 crystals whose lowest mode was at 20i to 73i cm⁻¹, VASP's lay within 9 cm⁻¹ of it."}, "notes": ["Its magnetic state has less symmetry than its space group, as has any distortion that comes with it, which can split modes, and where it makes two kinds of one named point, the softer is listed.", "The electrons are smeared by 0.15 eV, which weakens any anomaly that comes from the Fermi surface.", "r²SCAN can invent an imaginary mode in a magnetic metal: in our test it gave a stable ferromagnet (hcp Co) a large one, in two programs.", "The k-points can move a metal's low modes far: in our tests a denser mesh raised one by half in one metal, and made a large imaginary one real in another.", "The vibrations are calculated without spin–orbit coupling, which can shift them with such heavy atoms.", "We haven't tested the vibrations of any compound of Np, Pu, Am or Cm against measurement.", "The remaining notes are on the crystal's structure and ground state.", "Nearly all the compounds of Am from which the hull is built are copies of like elements' compounds, so a missing competing phase is likelier than usual.", "A partly filled 5f shell has several states in r²SCAN, and a calculation can end in one that is up to 0.1 eV per atom above the lowest, with another gap and another ranking of the magnetic orders. In our tests against measurement, r²SCAN bound trivalent americium too weakly, by about 0.8 eV for each Am atom, and tetravalent by 0.4. So it can make americium divalent where it really isn't.", "The ground state's moments on americium are the spins alone, without the orbital moments that spin–orbit coupling brings. In trivalent americium, the usual kind, the orbital moment cancels the spin, so americium may really have no moment.", "r²SCAN puts the filled 5f levels of americium too high and the empty ones too low, which can close a gap.", "r²SCAN+U can choose the wrong magnetic order, or give one to a crystal that really has none."], "caution": "Some of these results are doubtful; see the notes after them.", "structure": {"cell": {"a": 3.965, "c": 7.608}, "sites": [["Ba", "1a", 0, 0, 0], ["Fe", "2h", 0.5, 0.5, 0.2657], ["Am", "1b", 0, 0, 0.5], ["O", "1c", 0.5, 0.5, 0], ["O", "4i", 0, 0.5, 0.3057]], "relaxed_in": "r²SCAN+U (U = 2.5 eV on Fe)", "starting_structure": "a calculated one, made by putting other elements into a structure from the Materials Project or the Crystallography Open Database, with its cell estimated from like compounds, by learned potentials and a fit to DFT's volumes"}, "values": {"conductivity_W_per_m_K": null}, "ground_state": {"method": "r²SCAN+U", "program": "our DFT code", "energy_above_hull_meV_per_atom": 18, "magnetic_order": "antiferromagnetic"}, "notes_on_the_results": {"notes": ["No conductivity was calculated, since the Boltzmann equation needs every phonon to be real.", "The imaginary modes weren't calculated again with more k-points, although too few can make one where the bands are steep.", "There are imaginary modes at 3 of the 6 wavevectors that were calculated. The lowest calculated mode is 755i cm⁻¹ at M. It has 84% of its kinetic energy on O and 16% on Fe. O moves furthest. So the crystal, as calculated, would distort at 0 K. But the noise in the force constants is put at 0.14 eV/Å², far above the usual. With a Hubbard U that can mean that the slightest shifts rearrange the electrons, so that the forces aren't proportional to them. The size of that frequency then means little.", "With a Hubbard U, so large an imaginary mode, beside unusually noisy force constants, probably means that the electrons' calculated state is itself unstable, or nearly so, to an order of charges or orbitals that its cell or symmetry leaves out. It then doesn't show that the real crystal distorts. So none of its frequencies counts as a value.", "The remaining notes are on the crystal's structure and ground state.", "The crystal lies 18 meV per atom above another structure of this formula, one built by analogy with a form of BaNdFe₂O₅, in space group Pmma.", "The lowest calculated mixture of competing phases rests on the fitted energy of Fe, with which that metal's compounds are usually off by 0.1 eV for each of its atoms, and seldom by over 0.3. Alloys and other metal-rich compounds of Fe are left out in r²SCAN+U, and one of them might lower the mixture.", "In its magnetic order, a distortion strains the crystal by up to 0.2%, which is averaged out in the structure that is given.", "The crystal comes out as a metal with its U, which suits insulators: a U favours moments, and an order of charges or orbitals that would open a gap can be missed.", "Spin–orbit coupling takes the ground state's density of states at the Fermi level from 0.06 to 0.10 per eV per atom."]}, "run_times": {"this_property": ["Our DFT code, r²SCAN+U single point, 45 runs (spin-polarised): from 1.8 min (18 atoms, 256 k-points) to 22 min (36 atoms, 128 k-points) on 16 vCPUs, summing to 6.6 h.", "phonopy, phonon spectrum and thermal properties from given force constants (9 atoms): 1 s on 4 vCPUs (AMD EPYC).", "phonopy, phonon density of states from given force constants (9 atoms): 1 s on 4 vCPUs (AMD EPYC).", "Together these used 106 vCPU-hours."]}}